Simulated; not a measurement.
{"formula": "TiNbFeCo", "space_group": "F-43m", "property": "relaxed structure and formation energy", "method": {"name": "r²SCAN", "program": "dft", "known_error": "On magnetic metals in our tests, it missed measured formation enthalpies by 0.08 eV per atom and volumes by 2% on average. Its competing phases and elements may have used any of our builds. Put on one zero, their energies agreed within 0.13 meV per atom in nine of ten, but about one magnetic run in fifty ended in another state."}, "notes": ["A learned potential took the relaxation's first steps, and DFT finished it. No distortion of lower symmetry was looked for, except any that an order of spins or orbitals brings, so the crystal may be unstable against one.", "The hull is built from a list of measured and predicted phases of these elements, in the same method. Most of those were relaxed by a learned potential and then loosely by DFT, which in a few left the potential's cell as it was.", "In our tests the cohesive energies of 22 transition metals missed by 0.4 eV per atom on average, and a compound carries its elements' errors in proportion.", "The states at the Fermi level are averaged over about 0.1 eV.", "Our list of phases has no other structure of this formula, so none was compared.", "r²SCAN puts the magnetic metals Cr, Fe and Co too low in energy beside many of their compounds, so one that has been made can seem unstable, most of all where that element is among its competing phases. In our tests, the formation energies of CoSb, Co₂P, Zr₂Co, HfCo₂, FeGe, FeSi and Cr₃Si lay about 0.1 to 0.2 eV per atom above measured ones, but those of Pt's alloys with Cr or Fe (CrPt₃, FePt, FePt₃ and Fe₃Pt) lay about as far below.", "r²SCAN can give a metal moments that are too large, or that the real one lacks, and can choose the wrong order."], "structure": {"cell": {"a": 6.063}, "sites": [["Ti", "4a", 0, 0, 0], ["Nb", "4b", 0.5, 0.5, 0.5], ["Fe", "4c", 0.25, 0.25, 0.25], ["Co", "4d", 0.75, 0.75, 0.75]], "relaxed_in": "r²SCAN", "before_relaxation": {"source": "a calculated one from the Alexandria database", "space_group": "F-43m", "cell": {"a": 6.058}, "sites": [["Ti", "4a", 0, 0, 0], ["Nb", "4b", 0.5, 0.5, 0.5], ["Fe", "4c", 0.25, 0.25, 0.25], ["Co", "4d", 0.75, 0.75, 0.75]]}}, "values": {"formation_energy_eV_per_atom": -0.164, "energy_above_hull_meV_per_atom": 63, "cohesive_energy_eV_per_atom": 5.29, "band_gap_eV": 0.0, "states_at_fermi_level_per_eV_per_atom": 0.69, "unenhanced_sommerfeld_coefficient_mJ_per_K2_per_mol_of_atoms": 1.62, "density_g_per_cm3": 7.62, "volume_Å3_per_atom": 13.93, "magnetic_order": "ferromagnetic", "kind_of_order_is_decided_in_this_method": true, "net_moment_μB_per_formula_unit": 1.91, "dimensions_of_bonding": 3, "is_polar": false, "nearest_neighbours_Å": {"Nb–Fe": 2.63, "Ti–Co": 2.63, "Ti–Fe": 2.63}, "neighbours": {"Ti": "4 Fe at 2.63 Å, 4 Co at 2.63 Å and 6 Nb at 3.03 Å", "Nb": "4 Fe at 2.63 Å, 4 Co at 2.63 Å and 6 Ti at 3.03 Å", "Fe": "4 Nb at 2.63 Å, 4 Ti at 2.63 Å and 6 Co at 3.03 Å", "Co": "4 Ti at 2.63 Å, 4 Nb at 2.63 Å and 6 Fe at 3.03 Å"}, "lowest_mixture_of_other_formulas": [{"formula": "TiCo", "space_group": "Pm-3m", "share_of_atoms": 0.348, "formation_energy_eV_per_atom": -0.408, "structure_is_from": "the Materials Project"}, {"formula": "Nb", "share_of_atoms": 0.25}, {"formula": "TiFe2", "space_group": "Fd-3m", "share_of_atoms": 0.228, "formation_energy_eV_per_atom": -0.218, "structure_is_by_analogy": true}, {"formula": "Fe9Co7", "space_group": "Pm-3m", "share_of_atoms": 0.174, "formation_energy_eV_per_atom": -0.205, "structure_is_from": "the Materials Project"}], "energy_above_that_mixture_meV_per_atom": 63}, "notes_on_the_results": {"notes": ["The formation energy is relative to ω-Ti (lower in r²SCAN than its usual form), bcc Nb, ferromagnetic bcc Fe and ferromagnetic fcc Co (lower in r²SCAN than its usual form).", "The TiFe₂ in the mixture lies 7 meV per atom below a measured form, which is in space group P6_3/mmc (COD 1539904)."]}, "run_times": {"relaxation_and_ground_state": ["The learned potential PET-OMat, first guess at the structure, which DFT may not use (4 atoms): 6 s on 4 vCPUs (Intel Xeon).", "r²SCAN single point, 4 runs (4 atoms, spin-polarised): from 16 s (6×6×6 k-mesh) to 31 s (864 k-points, light settings) on 4 vCPUs (Intel Xeon), summing to 92 s.", "r²SCAN relaxation (4 atoms, 9×9×9 k-mesh, spin-polarised, 5 steps): 18 s on 4 vCPUs (Intel Xeon).", "r²SCAN relaxation, 3 runs (spin-polarised, 5 steps): from 12 s (4 atoms, 16×16×16 k-mesh) to 27 s (16 atoms, 243 k-points) on 16 vCPUs (AMD EPYC), summing to 51 s.", "r²SCAN single point, 14 runs: from 6 s (4 atoms, 9×9×9 k-mesh, light settings) to 69 s (8 atoms, 512 k-points, spin-polarised, light settings) on 4 vCPUs (Intel Xeon), summing to 6.3 min.", "r²SCAN single point, 3 runs (16 atoms, spin-polarised): from 19 s (256 k-points, light settings) to 57 s (1,024 k-points) on 16 vCPUs, summing to 97 s.", "r²SCAN single point with band energies (4 atoms, 16×16×16 k-mesh, bands at 132 k-points, spin-polarised): 34 s on 4 vCPUs (Intel Xeon).", "Together these used 75 vCPU-minutes."]}}